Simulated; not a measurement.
{"formula": "VPd2Au5", "space_group": "Pbam", "property": "magnetic ground state among collinear orders", "method": {"name": "r²SCAN", "program": "dft", "known_error": "On metals of V to Ni other than oxides and halides in our tests, it told rightly whether a magnet has a net moment or is an antiferromagnet in 82 of 96, made strong magnets' net moments 14% too large on average, and gave moments to 13 of 22 that have no magnetic order. Its competing phases and elements may have used any of our builds. Put on one zero, their energies agreed within 0.13 meV per atom in nine of ten, but about one magnetic run in fifty ended in another state."}, "notes": ["The moments are spins alone, and a site's is that within a sphere whose radius is about 0.4 of its atom's shortest bond.", "The values with spin–orbit coupling rest on a further run, with no atom moved and the spins started along c. All the others leave it out.", "Plain r²SCAN's moments in the antiferromagnetic metals that we tested were about right where the measured ones are large, but 1 to 2 μB too high where those are about 2 μB or less. Plain r²SCAN also gives moments, small or large, to many metals that have no magnetic order."], "caution": "Some of these results are doubtful; see the notes after them.", "structure": {"cell": {"a": 5.707, "b": 11.459, "c": 4.045}, "sites": [["V", "2a", 0, 0, 0], ["Pd", "4h", 0.2513, 0.1216, 0.5], ["Au", "2c", 0, 0.5, 0], ["Au", "4g", 0.0085, 0.2446, 0], ["Au", "4h", 0.2425, 0.8778, 0.5]], "relaxed_in": "r²SCAN", "starting_structure": "a calculated one from the Alexandria database"}, "values": {"magnetic_order": "antiferromagnetic", "kind_of_order_is_decided_in_this_method": true, "net_moment_μB_per_formula_unit": 0.0, "site_moments_μB": {"V": [2.27, -2.27]}, "with_spin_orbit": {"sizes_of_spin_moments_μB": {"V": 2.26}}, "without_it_on_the_same_k_points": {"sizes_of_spin_moments_μB": {"V": 2.27}}, "list_of_orders": [{"order": "the ground state's order (spins opposed in all of the V–V pairs at 4.04 Å, none at 5.73 Å and all at 6.40 Å)", "energy_meV_per_magnetic_atom": -63}, {"order": "spins opposed in all of the V–V pairs at 4.04 Å, none at 5.73 Å and none at 6.40 Å", "energy_meV_per_magnetic_atom": -56}, {"order": "spins opposed in all of the V–V pairs at 4.04 Å, none at 5.73 Å and half at 6.40 Å", "energy_meV_per_magnetic_atom": -52}, {"order": "spins opposed in all of the V–V pairs at 4.04 Å, all at 5.73 Å and half at 6.40 Å", "energy_meV_per_magnetic_atom": -41}, {"order": "parallel spins", "energy_meV_per_magnetic_atom": 0}]}, "ground_state": {"method": "r²SCAN", "program": "dft", "energy_above_hull_meV_per_atom": 0}, "notes_on_the_results": {"notes": ["By their coarse meshes of k-points, the list's energies can be several meV off.", "Spins are opposed in all of the V–V pairs at 4.04 Å and in none at 5.71 Å.", "This is the lowest state found from nine collinear starts. The list's distances and energies, per V, are from rougher runs with fewer k-points, on the structure relaxed from parallel spins. With the two compared states relaxed and with the full k-points, this state lies 63 meV per V below parallel spins. The list leaves out further states, from −11.6 up."]}}